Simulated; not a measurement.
{"formula": "Ta2IrB2", "space_group": "Immm", "property": "plasma frequency and Fermi velocity", "method": {"name": "r²SCAN", "program": "The DFT code and BoltzTraP2 26.3.1", "known_error": "In our tests on 28 metals, its plasma frequencies missed the measured ones by 13% in the median and were mostly too high, most of all in the magnets Fe and FeSn, at 1.7 and 2.6 times the measured."}, "notes": ["BoltzTraP2 interpolated the bands from 3932 irreducible k-points. The sums over the Fermi surface are at 300 K, without spin–orbit coupling. The plasma frequency is Drude's, unscreened. All electrons are taken to have one mean free path λ, which isn't calculated. Correlations that make electrons heavier are left out."], "values": {"plasma_frequency_eV": 4.51, "rms_fermi_velocity_1e5_m_per_s": 4.65, "resistivity_times_mean_free_path_1e-16_ohm_m2": 12.3, "lowest_plasma_frequency_eV": 3.81, "highest_plasma_frequency_eV": 5.64, "resistivity_times_mean_free_path_along_best_axis_1e-16_ohm_m2": 7.85, "resistivity_times_mean_free_path_along_worst_axis_1e-16_ohm_m2": 18.0}, "structure": {"cell": {"a": 3.323, "b": 4.784, "c": 7.506}, "sites": [["Ta", "4i", 0, 0, 0.2961], ["Ir", "2b", 0, 0.5, 0.5], ["B", "4g", 0, 0.3101, 0]], "relaxed_in": "r²SCAN", "starting_structure": "a calculated one from the Alexandria database"}, "ground_state": {"method": "r²SCAN", "program": "dft", "energy_above_hull_meV_per_atom": 58, "magnetic_order": "none"}, "notes_on_the_results": {"notes": ["The plasma frequency is 5.64 eV along a, 3.83 along b and 3.81 along c, with a root mean square of 4.51. On their own k-mesh, these sums have 0.43 states per eV and atom at the Fermi level.", "The resistivity times λ is 7.85 × 10⁻¹⁶ Ω m² along a, 16.1 along c and 18.0 along b, with a harmonic mean of 12.3."]}, "run_times": {"this_property": ["r²SCAN single point with band energies, 5 runs (5 atoms, 768 k-points): from 10 s (bands at 202 k-points) to 20 s (bands at 320 k-points) on 4 vCPUs (AMD EPYC), summing to 68 s.", "r²SCAN single point with band energies, 3 runs (5 atoms, 768 k-points): from 10 s (bands at 1,376 k-points) to 11 s (bands at 1,966 k-points) on 16 vCPUs (AMD EPYC), summing to 31 s.", "BoltzTraP2, band interpolation and Boltzmann transport, 3 runs (5 atoms, 3 bands): from 6 s (202 irreducible k-points) to 12 s (1,376 irreducible k-points) on 4 vCPUs (AMD EPYC), summing to 25 s.", "BoltzTraP2, band interpolation and Boltzmann transport (5 atoms, 3 bands, 3,932 irreducible k-points): 42 s on 32 vCPUs (AMD EPYC).", "Together these used 37 vCPU-minutes."]}}